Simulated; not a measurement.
{"formula": "RuAuSb6", "space_group": "C2/m", "property": "electric field gradients and quadrupole couplings", "method": {"name": "r²SCAN+rVV10", "program": "dft", "known_error": "These runs use's own PAW data, which differ from the ground state's."}, "notes": ["The gradients are for atoms at rest. Vzz is the tensor's principal value of largest size. A coupling is the size of eQVzz/h, for the isotope's tabulated quadrupole moment Q (Stone, IAEA, INDC(NDS)-0833, 2021). A site's number counts its element's sites in the structure's order.", "Spin–orbit coupling is left out, which can move the gradients at and beside Au and Sb. In our tests it moved some heavy elements' by next to nothing, and Bi's in Bi₂Se₃ by over half."], "caution": "Some of these results are doubtful; see the notes after them.", "values": {"sites": {"Ru": {"Vzz_1e21_V_per_m2": 2.25, "asymmetry": 0.46, "isotope": "101Ru", "quadrupole_coupling_size_MHz": 25.0, "highest_NQR_line_MHz": 7.23}, "Au": {"Vzz_1e21_V_per_m2": -1.28, "asymmetry": 0.6, "Vzz_axis": "towards a neighbouring Sb", "isotope": "197Au", "quadrupole_coupling_size_MHz": 17.0, "highest_NQR_line_MHz": 8.98}, "Sb1": {"Vzz_1e21_V_per_m2": 6.05, "asymmetry": 0.91, "isotope": "121Sb", "quadrupole_coupling_size_MHz": 79.5, "highest_NQR_line_MHz": 21.3}, "Sb2": {"Vzz_1e21_V_per_m2": -30.4, "asymmetry": 0.7, "isotope": "121Sb", "quadrupole_coupling_size_MHz": 399, "highest_NQR_line_MHz": 111}, "Sb3": {"Vzz_1e21_V_per_m2": -20.1, "asymmetry": 0.28, "isotope": "121Sb", "quadrupole_coupling_size_MHz": 264, "highest_NQR_line_MHz": 78.1}, "Sb4": {"Vzz_1e21_V_per_m2": -19.1, "asymmetry": 0.3, "isotope": "121Sb", "quadrupole_coupling_size_MHz": 251, "highest_NQR_line_MHz": 74.1}}}, "structure": {"cell": {"a": 13.314, "b": 9.42, "c": 9.447, "beta": 134.45}, "sites": [["Ru", "4e", 0.25, 0.25, 0], ["Au", "4f", 0.25, 0.25, 0.5], ["Sb", "4i", 0.1436, 0, 0.2948], ["Sb", "4i", 0.1695, 0, 0.0164], ["Sb", "8j", 0.0098, 0.3474, 0.8541], ["Sb", "8j", 0.1516, 0.1569, 0.6622]], "relaxed_in": "r²SCAN+rVV10", "starting_structure": "a calculated one from the Alexandria database"}, "ground_state": {"method": "r²SCAN+rVV10", "program": "dft", "energy_above_hull_meV_per_atom": 19, "magnetic_order": "none"}, "notes_on_the_results": {"notes": ["At Au, a coarser mesh of k-points changes the gradient by 14%.", "By Löwdin's projections in the DFT code, Au's d orbitals hold 9.53 electrons, and dxy + dx²−y² − (dxz + dyz)/2 − dz² is +0.01, with z along the axis of Vzz. These counts move charge from anions to cations, so they compare only between sites with like neighbours, and to about 0.03 electron. A positive imbalance makes Vzz more positive, but uneven p orbitals, which aren't counted, often outweigh it.", "The gradient at Au is less sure than the known error says. Those of linear gold(I) were 11 to 38% too small, and those of square-planar gold(III) up to 1.9 mm/s off, most of all where the measured one is near zero.", "At Ru, Sb1, Sb2, Sb3 and Sb4, a coarser mesh of k-points may change the gradient by up to a quarter, or by 0.04 × 10²¹ V/m² where it is small.", "Where the asymmetry is near 1, Vzz's sign and axis say little."]}, "run_times": {"this_property": ["r²SCAN+rVV10 single point with electric field gradients (16 atoms, 500 k-points): 92 s on 16 vCPUs (Intel Xeon).", "r²SCAN+rVV10 single point with electric field gradients on a coarser k-mesh as a check (16 atoms, 6×6×6 k-mesh): 2.6 min on 4 vCPUs (Intel Xeon).", "r²SCAN+rVV10 single point (16 atoms, 6×6×6 k-mesh): 20 s on 16 vCPUs (AMD EPYC).", "Together these used 40 vCPU-minutes."]}}